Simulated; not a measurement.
{"formula": "Sn4GeTe5", "space_group": "R-3m", "property": "relaxed structure and formation energy", "method": {"name": "r²SCAN+rVV10", "program": "our DFT code"}, "notes": ["A learned potential took the relaxation's first steps, and DFT finished it. No distortion of lower symmetry was looked for, except any that an order of spins or orbitals brings, so the crystal may be unstable against one.", "The values with spin–orbit coupling rest on a further run, with no atom moved. All the others leave it out. In our tests on six compounds, our DFT code and VASP differed by 0.01 eV per atom on average in the coupling's effect on the formation energy.", "The hull is built from a list of measured and predicted phases of these elements, in the same method. Most of those were relaxed by a learned potential and then loosely by DFT, which in a few left the potential's cell as it was.", "A label such as Sn1 counts that element's sites, in the structure's order.", "The formation energy is relative to grey Sn, diamond Ge and trigonal Te.", "Its two gaps alone don't show whether spin–orbit coupling has inverted the bands."], "caution": "Some of these results are doubtful; see the notes after them.", "values": {"formation_energy_eV_per_atom": -0.226, "energy_above_hull_meV_per_atom": 14, "cohesive_energy_eV_per_atom": 3.27, "band_gap_eV": 0.06, "gap_is_direct": true, "least_direct_gap_eV": 0.06, "density_g_per_cm3": 6.44, "volume_Å3_per_atom": 30.56, "magnetic_order": "none", "formation_energy_with_spin_orbit_eV_per_atom": -0.214, "band_gap_with_spin_orbit_eV": 0.09, "least_direct_gap_with_spin_orbit_eV": 0.09, "dimensions_of_bonding": 3, "is_polar": false, "nearest_neighbours_Å": {"Ge–Te": 3.02, "Sn–Te": 3.15}, "neighbours": {"Sn1": "6 Te at 3.15 Å [SnTe₆ octahedron]", "Sn2": "6 Te (3 at 3.15 and 3 at 3.16 Å) [SnTe₆ octahedron]", "Ge": "6 Te at 3.02 Å [GeTe₆ octahedron, angles 86 to 94°]", "Te1": "6 Sn at 3.15 Å", "Te2": "6 Sn (3 at 3.15 and 3 at 3.16 Å)", "Te3": "3 Ge at 3.02 Å and 3 Sn at 3.15 Å"}, "lowest_mixture_of_other_formulas": [{"formula": "SnTe", "space_group": "Fm-3m", "share_of_atoms": 0.8, "formation_energy_eV_per_atom": -0.283, "structure_is_from": "the Materials Project"}, {"formula": "GeTe", "space_group": "R-3m", "share_of_atoms": 0.2, "formation_energy_eV_per_atom": -0.069, "structure_is_from": "Alexandria"}], "energy_above_that_mixture_meV_per_atom": 14}, "structure": {"cell": {"a": 4.417, "c": 54.267}, "sites": [["Sn", "6c", 0, 0, 0.2009], ["Sn", "6c", 0, 0, 0.3974], ["Ge", "3a", 0, 0, 0], ["Te", "3b", 0, 0, 0.5], ["Te", "6c", 0, 0, 0.0983], ["Te", "6c", 0, 0, 0.3034]], "relaxed_in": "r²SCAN+rVV10", "before_relaxation": {"source": "a calculated one from the Alexandria database", "space_group": "R-3m", "cell": {"a": 4.466, "c": 54.915}, "sites": [["Sn", "6c", 0, 0, 0.2009], ["Sn", "6c", 0, 0, 0.3974], ["Ge", "3a", 0, 0, 0], ["Te", "3b", 0, 0, 0.5], ["Te", "6c", 0, 0, 0.0983], ["Te", "6c", 0, 0, 0.3036]]}}, "notes_on_the_results": {"notes": ["With a gap as narrow as this crystal's, r²SCAN+rVV10 can put the wrong valley lowest, as it does in Ge.", "Through its 6 Te, Sn1 shares edges with 12 Sn, and corners with 6 Sn (Sn–Te–Sn 180°). Through its 6 Te, Sn2 shares edges with 9 Sn and 3 Ge, and corners with 3 Sn (Sn–Te–Sn 180°) and 3 Ge. Through its 6 Te, Ge shares edges with 6 Sn and 6 Ge, and corners with 6 Sn.", "Another structure of this formula, one from Alexandria in space group I4, lies 1 meV per atom above the crystal, which counts as a tie, and its volume is about 2% larger.", "No moments survive from a start with parallel spins.", "The band gap is direct, at the zone-boundary point k = (0, 0, 1.5). The conduction bands are as low at the zone-boundary point k = (0.5, 0, 0.5), to within 0.01 eV. Here k is in the reciprocal axes of the conventional cell.", "In r²SCAN+rVV10, a gap as narrow as this crystal's is often half the real one, or less."], "on_the_method": {"known_error": "On compounds with a large volume per atom in our tests, it missed measured formation enthalpies by 0.06 eV per atom and volumes by 1.7% on average. Its competing phases and elements may have used any of our builds. Put on one zero, their energies agreed within 0.13 meV per atom in nine of ten, but about one magnetic run in fifty ended in another state."}}, "run_times": {"relaxation_and_ground_state": ["The learned potential PET-MAD, first guess at the structure, which DFT may not use (10 atoms): 10 s on 4 vCPUs (AMD EPYC).", "Our DFT code, r²SCAN+rVV10 single point, 3 runs (10 atoms): from 7 s (49 k-points) to 15 s (169 k-points) on 4 vCPUs (AMD EPYC), summing to 33 s.", "Our DFT code, r²SCAN+rVV10 relaxation (10 atoms, 100 k-points, 5 steps): 8 s on 16 vCPUs (AMD EPYC).", "Our DFT code, r²SCAN+rVV10 single point with band energies, 2 runs (10 atoms, 100 k-points): 8 s (bands at 56 k-points) and 8 s (bands at 57 k-points) on 16 vCPUs (AMD EPYC).", "Our DFT code, r²SCAN+rVV10 single point with band energies, 2 runs (10 atoms, 100 k-points): 10 s (bands at 3 k-points) and 11 s (bands at 9 k-points) on 4 vCPUs (AMD EPYC).", "Our DFT code, r²SCAN+rVV10+SOC single point with band energies, 2 runs (10 atoms, 49 k-points): 6 s (bands at 8 k-points) and 43 s (with a search for the band edges over many further k-points) on 16 vCPUs (AMD EPYC).", "Together these used 24 vCPU-minutes."]}}